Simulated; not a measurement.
{"formula": "Ag3(NO3)2(N3)", "space_group": "Cmc2_1", "property": "electric field gradients and quadrupole couplings", "method": {"name": "r²SCAN", "program": "dft", "known_error": "In our tests on 74 crystals, 83 quadrupole couplings of various elements lay typically 10% from the measured ones, and within 25% four times in five, though small ones can be far off."}, "notes": ["The gradients are for atoms at rest. Vzz is the tensor's principal value of largest size. A coupling is the size of eQVzz/h, for the isotope's tabulated quadrupole moment Q (Stone, IAEA, INDC(NDS)-0833, 2021). A site's number counts its element's sites in the structure's order.", "The remaining notes are on the crystal's structure and ground state.", "r²SCAN makes azides too stable beside N₂. So an azide can seem stable though the real one would release energy by giving off N₂.", "r²SCAN puts Cu's and Ag's filled d levels too high, so such a compound's gap is typically 0.8 to 1.5 eV too narrow, and can close."], "caution": "Some of these results are doubtful; see the notes after them.", "structure": {"cell": {"a": 13.205, "b": 5.857, "c": 9.278}, "sites": [["Ag", "4a", 0, 0.0774, 0], ["Ag", "8b", 0.1374, 0.4087, 0.4387], ["N", "4a", 0, 0.2939, 0.5876], ["N", "4a", 0, 0.3234, 0.713], ["N", "4a", 0, 0.3585, 0.8378], ["N", "8b", 0.1979, 0.1288, 0.1697], ["O", "8b", 0.1122, 0.1676, 0.2238], ["O", "8b", 0.2016, 0.0614, 0.0399], ["O", "8b", 0.2235, 0.3416, 0.7399]], "relaxed_in": "r²SCAN", "starting_structure": "a measured one from the Crystallography Open Database"}, "values": {"sites": {"Ag1": {"Vzz_1e21_V_per_m2": -8.44, "asymmetry": 0.57}, "Ag2": {"Vzz_1e21_V_per_m2": 6.18, "asymmetry": 0.91}, "N1": {"Vzz_1e21_V_per_m2": 4.38, "asymmetry": 0.0, "Vzz_axis": "towards a neighbouring N", "isotope": "14N", "quadrupole_coupling_size_MHz": 2.17, "highest_NQR_line_MHz": 1.63}, "N2": {"Vzz_1e21_V_per_m2": 0.28, "asymmetry": 0.3, "Vzz_axis": "along b", "isotope": "14N", "quadrupole_coupling_size_MHz": 0.137, "highest_NQR_line_MHz": 0.113}, "N3": {"Vzz_1e21_V_per_m2": 4.33, "asymmetry": 0.04, "Vzz_axis": "towards a neighbouring N", "isotope": "14N", "quadrupole_coupling_size_MHz": 2.14, "highest_NQR_line_MHz": 1.62}, "N4": {"Vzz_1e21_V_per_m2": -0.74, "asymmetry": 0.49, "Vzz_axis": "at 88° to its shortest bond (to O)", "isotope": "14N", "quadrupole_coupling_size_MHz": 0.364, "highest_NQR_line_MHz": 0.318}, "O1": {"Vzz_1e21_V_per_m2": 21.4, "asymmetry": 0.68, "isotope": "17O", "quadrupole_coupling_size_MHz": 13.3, "highest_NQR_line_MHz": 3.7}, "O2": {"Vzz_1e21_V_per_m2": 21.5, "asymmetry": 0.58, "isotope": "17O", "quadrupole_coupling_size_MHz": 13.3, "highest_NQR_line_MHz": 3.78}, "O3": {"Vzz_1e21_V_per_m2": 21.2, "asymmetry": 0.94, "isotope": "17O", "quadrupole_coupling_size_MHz": 13.1, "highest_NQR_line_MHz": 3.5}}}, "ground_state": {"method": "r²SCAN", "program": "dft", "energy_above_hull_meV_per_atom": 168, "magnetic_order": "none"}, "notes_on_the_results": {"notes": ["By Löwdin's projections, N1's p orbital along the axis of Vzz holds 1.19 electrons, and the two across it 1.36 each on average; N3's p orbital along the axis of Vzz holds 1.19 electrons, and the two across it 1.36 each on average; N4's p orbital along the axis of Vzz holds 1.16 electrons, and the two across it 0.98 each on average. These counts move charge from anions to cations, so they compare only between sites with like neighbours, and to about 0.03 electron. In our tests an imbalance of under 0.2 electron followed the gradient poorly.", "Where the asymmetry is near 1, Vzz's sign and axis say little."]}, "run_times": {"this_property": ["r²SCAN single point with electric field gradients (28 atoms, 120 k-points): 13 s on 16 vCPUs (AMD EPYC).", "r²SCAN single point (28 atoms, 120 k-points): 21 s on 16 vCPUs (AMD EPYC).", "Together these used 9.1 vCPU-minutes."]}}